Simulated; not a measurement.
{"formula": "CaAgScF6", "space_group": "P4_2nm", "property": "Seebeck coefficient against doping and temperature", "of": {"carriers": "electrons"}, "method": {"name": "Boltzmann equation at a constant relaxation time, on HSE06's bands with spin–orbit coupling, as our own script fitted them to its levels and r²SCAN's", "program": "The DFT code and BoltzTraP2 26.3.1", "known_error": "In our only tests with gaps over 1 eV in r²SCAN, on three oxides and TiCoSb, whose gaps reach 2.2 eV, it fell short of all 14 measured coefficients, typically by a third. Our checks add no k-points between the lines that a note describes, so a value can occasionally be off by several times what they show, above all where many bands cross near an edge, as in a supercell."}, "notes": ["Each mass is that of one parabolic band with as many electrons and the same conductivity or Seebeck coefficient.", "The values without an axis are for grains of all orientations side by side.", "While one sign of carrier conducts, the coefficient depends on how the relaxation time changes with energy, and not on its length. The second set of values has scattering in proportion to the density of states, which in doped crystals missed measurements by more, nearly always falling short, and sometimes had the wrong sign.", "The highest power factor is sought among the dopings of 10¹⁷ to 10²¹ per cm³ that give the coefficient the carriers' own sign, and leave the Fermi level within 0.5 eV of the gap.", "Doping only moves the Fermi level in the static crystal's bands, which is crude at 10²¹ per cm³. Phonon drag and polarons are left out, and whether the crystal can be so doped or so heated isn't calculated.", "The remaining notes are on the crystal's structure and ground state.", "r²SCAN puts Cu's and Ag's filled d levels too high, so such a compound's gap is typically 1 to 2 eV too narrow, and can close."], "values": {"net_doping_per_cm3": [1e+18, 1e+19, 1e+20, 1e+21], "seebeck_coefficient_microvolt_per_K": {"300 K": [-440, -247, -88, null], "600 K": [-531, -334, -152, -41], "900 K": [-584, -387, -198, -60]}, "seebeck_coefficient_with_scattering_by_density_of_states_microvolt_per_K": {"300 K": [-396, -205, -60, null], "600 K": [-484, -288, -113, -17], "900 K": [-535, -338, -153, -27]}, "seebeck_coefficient_by_axis_microvolt_per_K": {"a": {"300 K": [-440, -247, -88, null], "600 K": [-531, -334, -152, -42], "900 K": [-584, -387, -198, -61]}, "c": {"300 K": [null, null, null, null], "600 K": [-531, -334, -153, null], "900 K": [-585, -387, -199, null]}}, "conductivity_over_relaxation_time_1e18_per_ohm_m_s": {"300 K": [0.042, 0.42, 4.1, null], "600 K": [0.041, 0.41, 4.0, 35], "900 K": [0.04, 0.4, 3.9, 34]}, "conductivity_over_relaxation_time_by_axis_1e18_per_ohm_m_s": {"a": {"300 K": [0.042, 0.42, 4.1, null], "600 K": [0.041, 0.41, 4.0, 34], "900 K": [0.04, 0.4, 3.9, 34]}, "c": {"300 K": [null, null, 4.1, null], "600 K": [0.041, 0.41, 4.0, null], "900 K": [0.04, 0.4, 3.9, null]}}, "fermi_level_above_the_conduction_band_bottom_eV": {"300 K": [-0.07, 0.0, 0.11, null], "600 K": [-0.19, -0.07, 0.09, 0.49], "900 K": [-0.33, -0.15, 0.06, 0.48]}, "conductivity_mass_in_electron_masses": {"300 K": [0.67, 0.67, 0.69, null], "600 K": [0.69, 0.69, 0.71, 0.81], "900 K": [0.71, 0.71, 0.72, 0.83]}, "seebeck_mass_in_electron_masses": {"300 K": [0.66, 0.66, 0.67, null], "600 K": [0.67, 0.67, 0.67, 0.68], "900 K": [0.67, 0.67, 0.68, 0.68]}, "highest_power_factor_over_relaxation_time_1e10_W_per_m_K2_s": {"300 K": null, "600 K": 9.4, "900 K": 17}, "doping_at_that_power_factor_per_cm3": {"300 K": null, "600 K": 1e+20, "900 K": 3e+20}, "seebeck_coefficient_at_that_power_factor_microvolt_per_K": {"300 K": null, "600 K": -132, "900 K": -133}, "gap_of_these_bands_eV": 5.07}, "structure": {"cell": {"a": 5.17, "c": 10.36}, "sites": [["Ag", "2a", 0, 0, 0], ["Ca", "2a", 0, 0, 0.3291], ["Sc", "2a", 0, 0, 0.6652], ["F", "4c", 0.1759, 0.1759, 0.5127], ["F", "4c", 0.196, 0.196, 0.8029], ["F", "4c", 0.2245, 0.2245, 0.1786]], "relaxed_in": "r²SCAN", "starting_structure": "a calculated one from the Alexandria database"}, "ground_state": {"method": "r²SCAN", "program": "dft", "energy_above_hull_meV_per_atom": 41, "magnetic_order": "none"}, "notes_on_the_results": {"notes": ["The bands are r²SCAN's, corrected by a fit to HSE06's own levels at 36 k-points. Near the edges the fit misses a point that is left out of it by about 1 meV, on average.", "The bands have a gap of 5.07 eV, against a gap of 3.54 eV in r²SCAN with spin–orbit coupling.", "Within 0.3 eV of their bottom, the conduction bands have minima at Γ (one valley).", "The sums count the calculated bands' states within 1.2 eV of the band edges, with BoltzTraP2's limit on the Fermi function's argument (fd._FD_XMAX) set to 60. For the second set, our script finds the mean squared velocity at each energy in bins of 0.005 meV, on up to eight randomly shifted k-meshes.", "BoltzTraP2 interpolated the bands from 209 k-points that symmetry leaves distinct, and misses further points near the edges by about 1 meV. The crystal's lattice planes lie up to 10.4 Å apart, so each k-point near a band edge was put on a line of 12 across the zone, at right angles to those planes. As a check, the sums were repeated with lines of half as many, and with a Fourier series that is smoother from one line to the next, each time with other random shifts. That changes the given tables of Seebeck coefficients and conductivities by 4% or less, with a coefficient's size taken as at least 86 μV/K and at most 500. Any that it changes by over 5%, or doesn't give, is null, as is an axis's coefficient wherever its conductivity is. So is any mass or power factor that rests on one, or itself changes by over 10%, or whose best doping isn't settled.", "A Seebeck coefficient is also null where the Fermi level would lie over 0.5 eV beyond the gap, which wasn't calculated."]}, "run_times": {"this_property": ["r²SCAN+SOC single point with band energies, 6 runs (18 atoms, 75 k-points): from 7 s (bands at 3 k-points) to 65 s (bands at 83 k-points) on 16 vCPUs, summing to 2.5 min.", "Gaussian-process model of a hybrid's correction to the bands, 3 runs: 1 to 2 s each on 4 vCPUs (AMD EPYC), summing to 4 s.", "HSE06+SOC single point with band energies, 3 runs (18 atoms, 16 k-points, light settings): from 2.1 min (bands at 9 k-points) to 2.7 min (bands at 12 k-points) on 32 vCPUs (Intel Xeon), summing to 7.0 min.", "r²SCAN+SOC single point with band energies, 2 runs (18 atoms, 75 k-points): 76 s (bands at 63 k-points) and 77 s (bands at 64 k-points) on 16 vCPUs (Intel Xeon).", "BoltzTraP2, band interpolation and Boltzmann transport, 3 runs (18 atoms, 22 bands): from 23 s to 27 s (both of those: 209 irreducible k-points) on 4 vCPUs (AMD EPYC), summing to 74 s.", "BoltzTraP2, band interpolation and search for valleys (18 atoms, 22 bands, 88 irreducible k-points): 3 s on 4 vCPUs (AMD EPYC).", "Together these used 5.2 vCPU-hours."]}}